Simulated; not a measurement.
{"formula": "Sr2LaGaO5", "space_group": "Fmmm", "property": "spin–orbit splittings at the band edges", "method": {"name": "r²SCAN with spin–orbit coupling", "program": "dft", "known_error": "In our tests on 11 semiconductors with no atom heavier than tellurium, r²SCAN's split-off energies were typically 5% under the measured ones (in Carrier and Wei, arXiv:cond-mat/0403409), while its gaps are usually too narrow, and its spin splittings have had only one test against measurement (Sakano et al., arXiv:1205.3005)."}, "notes": ["The bands, and so the gap, were made self-consistent with spin–orbit coupling, with no atom moved.", "The crystal has an inversion, which with time reversal keeps every level twofold, so no band's spins are split.", "Coordinates of k are in the reciprocal axes of the conventional cell.", "The remaining notes are on the crystal's structure and ground state.", "The gap in r²SCAN is typically 20 to 30% too narrow, by our tests."], "values": {"r²SCAN_gap_without_the_coupling_eV": 3.96, "r²SCAN_gap_with_the_coupling_eV": 3.96, "valence_top_at": "Γ", "conduction_bottom_at": "zone-boundary point k = (0, 0, 1)", "valence_spin_splitting_meV": 0, "valence_spin_splitting_coefficient_α_eV_Å": 0, "conduction_spin_splitting_meV": 0, "conduction_spin_splitting_coefficient_α_eV_Å": 0}, "structure": {"cell": {"a": 9.583, "b": 9.702, "c": 11.353}, "sites": [["Sr", "8f", 0.25, 0.25, 0.25], ["Sr", "8g", 0.1734, 0, 0], ["La", "8h", 0, 0.3208, 0], ["Ga", "8i", 0, 0, 0.2486], ["O", "8e", 0.25, 0.25, 0], ["O", "16m", 0, 0.1474, 0.1463], ["O", "16n", 0.1429, 0, 0.356]], "relaxed_in": "r²SCAN", "starting_structure": "a calculated one from the Materials Project"}, "ground_state": {"method": "r²SCAN", "program": "dft", "energy_above_hull_meV_per_atom": 4, "magnetic_order": "none"}, "notes_on_the_results": {"notes": ["Without the coupling, neither edge is a threefold level that lies clear of the other bands, so no split-off energy is given."]}, "run_times": {"this_property": ["r²SCAN+SOC single point with band energies (18 atoms, 32 k-points, with a search for the band edges over many further k-points): 22 s on 16 vCPUs (AMD EPYC)."]}}